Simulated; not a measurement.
{"material": "amorphous SiO₂/largely crystalline HfO₂ with an oxide layer of 50% Mo and 50% Pr", "family": "dipole layers between amorphous silica and largely crystalline hafnia", "design": {"dopant": "Pr", "codopant": "Mo", "share": 50}, "added_cations_1e14_per_cm2": {"Mo": 3.63, "Pr": 3.63}, "method": "Learned potentials made this structure. NEP89 quenched the two films, and PET-MAD relaxed them, and then, with every mass set to 25 u, melted the middle of the stack at 5000 K, held it at 3200 K for 4.5 ps, cooled it to 1400 K in 9 ps and then to 100 K, and relaxed it. r²SCAN in our DFT code at 500 eV (PAW, Γ point, dipole correction) then relaxed it for up to 12 steps, towards 0.12 eV/Å. Atoms tagged 0 stayed where the potentials put them, and those tagged 2 moved as one body. The undoped stacks' and crystalline oxides' values were calculated beforehand in our DFT code, with the same PAW files. A threshold shift is the vacuum step of a blank, which is the same stack with a layer of HfO₂, less this stack's. The learned potential is poor for open 4f shells, so it melted La in place of Pr, and only the DFT relaxation tells the two apart. There Pr is trivalent, with its 4f electrons held in the core, so their levels are left out of the gap.", "check_against_measurements": "This method missed its check: for six elements, differences between mean shifts were 0.32 V off, where 0.25 was allowed and predicting no change gives 0.44. That supports a large change's direction, and not its size. The other quantities are unchecked. No measured shift was compared for Mo. No measured shift was compared for Pr.", "limits": "There is no silicon channel, gate metal or fixed charge, and the layer was put at the interface by hand. The potentials have no explicit long-range electrostatics. PET-MAD's energies favour large dipoles more than r²SCAN's do, so it probably exaggerates differences between layers. The slab's free faces can set its gap. The melt's height is fixed by an assumed volume for each oxide, which the added thickness mostly repeats.", "note": "This is one small glass. Its step scatters from glass to glass by 0.6 to 1.2 V, depending on the layer, so only the mean of many is a prediction. A state's shares are as our DFT code divides it among the atoms, and another division would give other shares.", "caution": "Some of these results are doubtful; see the notes after them.", "zero_of_the_shifts": "The blank only adds HfO₂ to HfO₂, which should shift nothing, yet its vacuum step lies 0.26 ± 0.05 V from that of the stack with no layer, for an unknown cause. So the zero of these shifts is unsure by about that much, and those from the blank were mostly more negative than the measured ones.", "threshold_shift_of_all_cells_V": {"mean": -0.447, "standard_error": 0.077, "cells": 127, "mean_from_the_stack_with_no_layer": -0.185}, "r2SCAN": {"vacuum_step_hafnia_less_silica_eV": -1.115, "slab_gap_eV": 3.04, "highest_filled_state_shares": {"O": 0.95, "Si": 0.0, "Hf": 0.04, "Mo": 0.0, "Pr": 0.0}, "lowest_empty_state_shares": {"O": 0.37, "Si": 0.01, "Hf": 0.03, "Mo": 0.59, "Pr": 0.01}, "threshold_shift_V": 0.088, "largest_force_left_eV_per_angstrom": 0.099, "dopants": {"Mo": {"effective_coordination_number": 4.29, "oxygen_bond_angstrom": 1.813, "share_of_its_oxygens_on_Si": 0.11, "share_of_its_oxygens_on_Hf": 0.42}, "Pr": {"effective_coordination_number": 6.14, "oxygen_bond_angstrom": 2.445, "share_of_its_oxygens_on_Si": 0.29, "share_of_its_oxygens_on_Hf": 0.38}}, "Si_O_Si_bridges": 45, "oxygens_on_one_Si": 6, "O_O_bonds": 0}, "structure_from_the_learned_potentials": {"cell_angstrom": [10.5, 10.5, 30.0], "elements": "O Si O Si O O O O O O Si O Si O O O O Si O Si O O O Si O O Si O O O O Si Si Si O O Si O Si O O O O O O O Si Si Si O Si O Si Si O Si O O O O Si O Si Si O O O O O O Si O O Hf O O O O O O O Hf O O Hf O O Hf Hf Hf Hf O O O O O Hf O O O O O Hf O Hf Hf Hf O Hf O Hf Hf O O O Hf O Hf Hf O O O O Hf O O O O O O Hf O O Hf O O Hf O O Hf Hf O O O O O Mo O O O O Pr Mo O O O Mo O O Pr O O Pr O Mo O O O O Pr", "tags": "10001100010110110101101110011001111100011100111000100111100001000000010011211212221112221112221121211221212112211211211221221222211222112112221111111111111111111111111111", "positions_angstrom": [[1.134, 2.767, 10.497], [8.499, 0.38, 6.472], [6.005, 5.307, 8.064], [9.253, 5.872, 7.007], [6.71, 2.352, 12.102], [6.849, 3.843, 10.088], [2.183, 1.842, 8.252], [8.112, 10.235, 7.915], [0.698, 2.908, 6.332], [6.624, 9.016, 9.617], [9.8, 2.844, 7.179], [7.483, 7.628, 12.026], [0.949, 1.63, 9.372], [5.594, 0.103, 7.445], [2.911, 6.139, 11.391], [10.366, 10.145, 13.029], [1.512, 9.627, 7.921], [7.649, 8.817, 10.879], [10.091, 1.973, 8.516], [9.659, 7.117, 9.782], [4.262, 4.263, 9.685], [7.318, 10.379, 5.46], [6.39, 1.007, 9.803], [3.814, 4.723, 11.198], [2.923, 7.098, 15.005], [7.854, 5.862, 6.174], [1.434, 7.113, 6.158], [1.748, 8.765, 11.943], [2.994, 8.26, 9.815], [1.994, 0.681, 5.892], [9.397, 4.352, 7.545], [2.091, 7.513, 10.932], [0.987, 10.277, 11.866], [1.654, 2.679, 12.038], [8.942, 5.977, 10.658], [5.041, 0.352, 12.142], [5.011, 2.874, 6.257], [5.503, 6.865, 5.956], [4.252, 7.87, 5.964], [9.134, 8.582, 10.271], [4.24, 9.148, 14.104], [0.762, 0.243, 10.277], [9.069, 6.907, 8.27], [4.816, 9.271, 5.248], [0.722, 7.038, 10.196], [7.555, 10.223, 11.759], [6.612, 3.941, 11.714], [2.5, 8.381, 8.313], [2.096, 2.129, 6.648], [8.59, 2.023, 6.449], [4.929, 0.079, 13.768], [5.71, 4.23, 5.676], [5.738, 3.947, 8.94], [8.452, 6.216, 12.189], [7.684, 4.824, 12.517], [6.404, 0.902, 11.44], [0.684, 3.403, 13.059], [1.685, 7.072, 7.777], [0.053, 6.23, 6.039], [9.991, 10.393, 6.166], [1.025, 9.971, 6.391], [5.241, 4.792, 11.966], [6.66, 10.376, 8.627], [6.28, 5.552, 6.463], [3.852, 8.416, 7.431], [5.303, 1.534, 5.375], [3.381, 3.003, 6.223], [5.571, 2.79, 7.801], [1.128, 8.597, 5.563], [1.908, 1.068, 12.408], [5.718, 0.02, 5.822], [2.946, 6.941, 5.472], [2.572, 5.437, 19.043], [8.14, 9.324, 19.207], [6.417, 9.221, 22.932], [2.874, 0.036, 19.117], [1.168, 0.024, 21.036], [6.415, 3.975, 22.933], [9.913, 4.99, 19.274], [8.168, 3.648, 24.744], [8.167, 8.9, 24.745], [4.665, 5.089, 23.226], [1.088, 7.804, 20.773], [8.196, 0.086, 21.062], [10.005, 1.338, 20.558], [9.916, 9.223, 22.928], [1.174, 1.206, 24.691], [8.166, 10.338, 23.218], [1.252, 3.964, 19.598], [2.776, 1.359, 20.631], [6.928, 7.11, 17.111], [9.919, 1.248, 22.737], [4.668, 1.206, 24.691], [2.913, 3.976, 22.934], [3.844, 1.151, 14.451], [8.726, 6.321, 16.667], [4.667, 10.336, 23.219], [4.671, 0.404, 20.983], [1.164, 3.646, 24.752], [6.804, 5.581, 18.736], [6.201, 8.027, 18.831], [6.416, 6.499, 22.742], [2.916, 7.752, 24.323], [8.057, 5.342, 21.072], [2.915, 2.5, 24.318], [6.59, 1.4, 20.618], [9.916, 2.502, 24.319], [6.453, 0.033, 19.13], [1.23, 9.198, 19.27], [1.162, 8.9, 24.746], [1.166, 5.087, 23.226], [9.89, 6.565, 20.594], [8.447, 2.794, 17.699], [2.918, 1.253, 22.731], [0.15, 2.396, 18.771], [2.908, 6.703, 20.6], [4.662, 3.646, 24.747], [6.38, 6.708, 20.587], [4.599, 9.349, 19.375], [9.919, 3.972, 22.932], [8.159, 1.21, 24.689], [1.166, 5.325, 21.152], [1.172, 6.459, 24.695], [1.165, 10.339, 23.218], [8.174, 7.845, 20.594], [2.921, 6.502, 22.739], [2.914, 9.227, 22.936], [9.916, 6.498, 22.742], [8.168, 6.458, 24.697], [0.844, 6.247, 16.695], [8.065, 3.998, 19.276], [6.414, 1.249, 22.733], [4.667, 8.896, 24.745], [6.417, 7.75, 24.323], [3.073, 2.914, 19.482], [8.397, 2.567, 20.665], [9.916, 7.755, 24.321], [2.835, 3.978, 15.085], [4.75, 8.062, 20.914], [6.414, 2.501, 24.316], [8.168, 5.088, 23.224], [4.666, 6.456, 24.701], [3.0, 8.068, 19.108], [4.701, 5.471, 20.907], [10.218, 3.585, 15.841], [1.232, 1.495, 16.625], [4.196, 2.879, 15.171], [4.587, 2.676, 16.871], [9.593, 6.457, 13.261], [4.951, 6.438, 16.755], [10.161, 8.304, 15.257], [1.339, 10.22, 15.24], [4.367, 7.86, 15.617], [8.18, 8.765, 17.242], [9.894, 10.354, 19.132], [5.549, 3.629, 14.482], [10.015, 2.158, 16.802], [1.094, 2.583, 21.082], [4.006, 9.05, 16.841], [0.776, 5.217, 14.341], [6.169, 3.05, 19.611], [6.389, 0.248, 14.393], [4.582, 4.407, 18.444], [3.055, 3.527, 11.988], [10.186, 7.503, 16.881], [9.41, 0.78, 15.795], [10.028, 7.729, 18.819], [6.328, 7.909, 15.31], [0.965, 9.02, 17.233], [8.218, 9.511, 14.321]]}, "structure_after_r2SCAN": {"cell_angstrom": [10.5, 10.5, 30.0], "elements": "O Si O Si O O O O O O Si O Si O O O O Si O Si O O O Si O O Si O O O O Si Si Si O O Si O Si O O O O O O O Si Si Si O Si O Si Si O Si O O O O Si O Si Si O O O O O O Si O O Hf O O O O O O O Hf O O Hf O O Hf Hf Hf Hf O O O O O Hf O O O O O Hf O Hf Hf Hf O Hf O Hf Hf O O O Hf O Hf Hf O O O O Hf O O O O O O Hf O O Hf O O Hf O O Hf Hf O O O O O Mo O O O O Pr Mo O O O Mo O O Pr O O Pr O Mo O O O O Pr", "tags": "10001100010110110101101110011001111100011100111000100111100001000000010011211212221112221112221121211221212112211211211221221222211222112112221111111111111111111111111111", "positions_angstrom": [[1.121, 2.721, 10.544], [8.499, 0.38, 6.472], [6.005, 5.307, 8.064], [9.253, 5.872, 7.007], [6.782, 2.396, 12.058], [6.848, 3.884, 10.084], [2.183, 1.842, 8.252], [8.112, 10.235, 7.915], [0.698, 2.908, 6.332], [6.629, 9.028, 9.638], [9.8, 2.844, 7.179], [7.587, 7.646, 12.066], [0.95, 1.638, 9.355], [5.594, 0.103, 7.445], [2.849, 6.088, 11.394], [10.26, 10.338, 12.792], [1.512, 9.627, 7.921], [7.66, 8.828, 10.911], [10.091, 1.973, 8.516], [9.634, 7.124, 9.774], [4.248, 4.25, 9.656], [7.318, 10.379, 5.46], [6.432, 1.048, 9.756], [3.821, 4.709, 11.167], [3.012, 7.113, 14.66], [7.854, 5.862, 6.174], [1.434, 7.113, 6.158], [1.624, 8.715, 11.883], [2.982, 8.221, 9.818], [1.994, 0.681, 5.892], [9.397, 4.352, 7.545], [2.042, 7.47, 10.902], [0.94, 10.24, 11.714], [1.75, 2.556, 12.043], [8.9, 5.979, 10.617], [4.944, 0.556, 11.985], [5.011, 2.874, 6.257], [5.503, 6.865, 5.956], [4.252, 7.87, 5.964], [9.14, 8.604, 10.268], [4.128, 9.294, 13.802], [0.766, 0.207, 10.149], [9.069, 6.907, 8.27], [4.816, 9.271, 5.248], [0.703, 6.987, 10.138], [7.465, 10.244, 11.774], [6.631, 3.992, 11.718], [2.5, 8.381, 8.313], [2.096, 2.129, 6.648], [8.59, 2.023, 6.449], [4.75, 0.274, 13.6], [5.71, 4.23, 5.676], [5.738, 3.947, 8.94], [8.54, 6.215, 12.187], [7.686, 4.878, 12.537], [6.393, 0.978, 11.386], [0.923, 3.126, 13.263], [1.685, 7.072, 7.777], [0.053, 6.23, 6.039], [9.991, 10.393, 6.166], [1.025, 9.971, 6.391], [5.246, 4.851, 11.915], [6.66, 10.376, 8.627], [6.28, 5.552, 6.463], [3.852, 8.416, 7.431], [5.303, 1.534, 5.375], [3.381, 3.003, 6.223], [5.571, 2.79, 7.801], [1.128, 8.597, 5.563], [2.008, 0.916, 12.264], [5.718, 0.02, 5.822], [2.946, 6.941, 5.472], [2.586, 5.763, 18.564], [8.151, 9.651, 18.725], [6.416, 9.558, 22.436], [2.868, 0.37, 18.594], [1.167, 0.356, 20.529], [6.414, 4.311, 22.438], [9.906, 5.353, 18.806], [8.166, 3.985, 24.248], [8.166, 9.236, 24.249], [4.664, 5.425, 22.731], [1.067, 8.14, 20.28], [8.196, 0.397, 20.56], [9.996, 1.674, 20.084], [9.915, 9.559, 22.433], [1.172, 1.543, 24.196], [8.164, 10.674, 22.723], [1.252, 4.313, 19.132], [2.78, 1.675, 20.121], [6.952, 7.373, 16.703], [9.918, 1.584, 22.242], [4.666, 1.543, 24.195], [2.912, 4.312, 22.438], [3.618, 1.285, 14.32], [8.752, 6.617, 16.31], [4.666, 10.673, 22.724], [4.664, 0.724, 20.477], [1.163, 3.983, 24.256], [6.792, 5.873, 18.306], [6.26, 8.336, 18.375], [6.415, 6.835, 22.246], [2.914, 8.089, 23.828], [8.061, 5.669, 20.602], [2.914, 2.836, 23.823], [6.57, 1.705, 20.119], [9.915, 2.838, 23.824], [6.458, 0.354, 18.619], [1.218, 9.532, 18.768], [1.161, 9.236, 24.25], [1.165, 5.423, 22.731], [9.883, 6.923, 20.105], [8.342, 3.087, 17.261], [2.918, 1.589, 22.236], [0.023, 2.806, 18.359], [2.907, 7.036, 20.105], [4.661, 3.983, 24.252], [6.374, 7.032, 20.107], [4.59, 9.658, 18.809], [9.918, 4.308, 22.437], [8.158, 1.546, 24.193], [1.178, 5.664, 20.665], [1.171, 6.795, 24.2], [1.164, 10.675, 22.723], [8.172, 8.177, 20.127], [2.92, 6.839, 22.244], [2.914, 9.563, 22.441], [9.915, 6.835, 22.246], [8.167, 6.795, 24.202], [0.881, 6.551, 16.202], [8.072, 4.319, 18.865], [6.413, 1.585, 22.237], [4.666, 9.232, 24.249], [6.416, 8.087, 23.828], [3.033, 3.223, 18.957], [8.378, 2.878, 20.228], [9.915, 8.091, 23.825], [3.081, 4.17, 15.326], [4.739, 8.377, 20.374], [6.413, 2.838, 23.821], [8.167, 5.425, 22.728], [4.665, 6.792, 24.206], [2.957, 8.399, 18.634], [4.695, 5.784, 20.409], [10.184, 4.054, 15.553], [1.154, 1.932, 16.336], [4.299, 2.907, 15.109], [4.927, 2.672, 16.712], [9.828, 6.323, 13.102], [5.043, 6.576, 16.344], [10.096, 8.616, 14.814], [1.153, 10.724, 14.826], [4.392, 8.005, 15.25], [8.137, 9.124, 16.708], [9.881, 10.728, 18.612], [5.566, 3.582, 14.22], [9.944, 2.575, 16.415], [1.103, 2.912, 20.597], [4.184, 9.18, 16.545], [1.137, 5.283, 14.127], [6.164, 3.4, 19.215], [6.132, 0.549, 14.328], [4.589, 4.691, 17.999], [3.105, 3.487, 11.959], [10.204, 7.795, 16.389], [9.393, 1.183, 15.341], [9.978, 8.106, 18.333], [6.315, 8.124, 14.887], [0.976, 9.33, 16.743], [8.095, 9.926, 14.289]]}, "notes_on_the_results": {"known_limit": "Where our DFT code holds a lanthanide's 4f shell in the core, it uses pslibrary's PAW files with an added f projector. That projector was set by agreement with VASP, so a repeat in VASP isn't wholly independent. "}, "run_times": ["melt and quench of 2 cells with the learned potential PET-MAD, 64 runs (170 atoms): 4,188 to 8,327 s each on 4 vCPUs (AMD EPYC).", "r²SCAN relaxation in our DFT code, 128 runs (170 atoms): 178 to 1,289 s each on 16 vCPUs (AMD EPYC, Intel Xeon).", "HSE06 single point in our DFT code, 4 runs (170 atoms): 519 to 1,327 s each on 16 vCPUs (AMD EPYC, Intel Xeon)."]}